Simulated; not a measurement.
{"formula": "Rb3NbTe2Se2", "space_group": "Fmm2", "property": "spin–orbit splittings at the band edges", "method": {"name": "r²SCAN with spin–orbit coupling", "program": "dft", "known_error": "In our tests on 11 semiconductors with no atom heavier than tellurium, r²SCAN's split-off energies were typically 5% under the measured ones (in Carrier and Wei, arXiv:cond-mat/0403409), while its gaps are usually too narrow, and its spin splittings have had only one test against measurement (Sakano et al., arXiv:1205.3005)."}, "notes": ["The bands, and so the gap, were made self-consistent with spin–orbit coupling, with no atom moved.", "Coordinates of k are in the reciprocal axes of the conventional cell.", "The remaining notes are on the crystal's structure and ground state.", "The gap in r²SCAN+rVV10 is typically 20 to 30% too narrow, by our tests."], "structure": {"cell": {"a": 11.036, "b": 12.873, "c": 8.757}, "sites": [["Rb", "4a", 0, 0, 0], ["Rb", "8b", 0.25, 0.25, 0.094], ["Nb", "4a", 0, 0, 0.5136], ["Te", "8c", 0, 0.1721, 0.3461], ["Se", "8d", 0.175, 0, 0.6728]], "relaxed_in": "r²SCAN+rVV10", "starting_structure": "a calculated one from the Open Quantum Materials Database"}, "values": {"r²SCAN_gap_without_the_coupling_eV": 1.68, "r²SCAN_gap_with_the_coupling_eV": 1.59, "valence_top_at": "zone-boundary point k = (0, 0, 1)", "conduction_bottom_at": "zone-boundary point k = (0, 0, 1)", "valence_spin_splitting_meV": 3, "valence_spin_splitting_coefficient_α_eV_Å": 0.06, "conduction_spin_splitting_meV": 0, "conduction_spin_splitting_coefficient_α_eV_Å": 0.09}, "ground_state": {"method": "r²SCAN+rVV10", "program": "dft", "energy_above_hull_meV_per_atom": 30, "magnetic_order": "none"}, "notes_on_the_results": {"notes": ["Without the coupling, the valence edge at the zone-boundary point k = (0, 0, 1) has three levels within 239 meV. With it, the second pair of levels there lies 245 meV lower than the first, and the third 445 meV lower. The closest fit to one threefold level has a split-off energy of 272 meV. That doesn't count as a value, since the fit misses one of the levels by 32 meV.", "Without the coupling, the conduction edge isn't a threefold level that lies clear of the other bands, so it gets no split-off energy.", "Spins at the valence edge: the band's two branches lie 3.0 meV apart. The edge lies 0.027 Å⁻¹ from the zone-boundary point k = (0, 0, 1), where time reversal makes them meet, and under 1 meV higher than the band there. Near that point they part by 2αk, with a linear coefficient α of 0.06 eV Å along [1 0 0] and next to nothing across it. The spins keep mostly to one axis, along [0 1 0]. Their component along it makes up 97% of their squared length, with each direction of k weighted by its splitting squared. Rashba's pattern makes up 67% of the spins' squared length, with the same weights.", "Spins at the conduction edge: the band's two branches lie within 1 meV of each other. Near the zone-boundary point k = (0, 0, 1) they part by 2αk, with a linear coefficient α of 0.09 eV Å along [0 1 0] and next to nothing across it. The spins keep mostly to one axis, along [1 0 0]. Their component along it makes up 100% of their squared length, with each direction of k weighted by its splitting squared. Rashba's pattern makes up 43% of the spins' squared length, with the same weights."]}, "run_times": {"this_property": ["r²SCAN single point, 2 runs (8 atoms): 12 s (32 k-points) and 32 s (147 k-points) on 4 vCPUs (Intel Xeon).", "r²SCAN single point with band energies, 2 runs (8 atoms, 32 k-points): 14 s (bands at 4 k-points) and 34 s (bands at 51 k-points) on 4 vCPUs (Intel Xeon).", "r²SCAN+SOC single point with band energies (8 atoms, 32 k-points, with a search for the band edges over many further k-points): 19 s on 16 vCPUs (AMD EPYC).", "Together these used 11 vCPU-minutes."]}}